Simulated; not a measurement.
{"fragment": "H", "formula": "H", "covered_by": "Si*, 15 in the cell, or 12.8 a nm²", "face": "CoSi(100)", "about": "Part of a network of reactions for the thermal atomic layer deposition of CoSi on itself. The slab was cut from the crystal at rev-vdW-DF2's lattice (a = 4.419 Å), and is 7.5 Å thick, with its lowest 50% of atoms held and Co and Si outermost. In rev-vdW-DF2 it had the lowest surface energy, by only 1 to 3%, of 29 endings of 6 low-index faces that aren't polar, each in its smallest cell, at chemical potentials midway between those of the film's equilibria with its two neighbouring solids. In rev-vdW-DF2's tests of this slab with Cl, CO and an adatom, a finer k-mesh than the energies' moved an energy of adsorption by up to 0.008 eV (0.5%), a wider cell (where the site was the same) by 0.005 eV (0.3%), and more held layers by 0.01 eV (0.7%), where the percentages are of those energies' mean size. The clean slab has no moment in rev-vdW-DF2, but r²SCAN+rVV10 has a magnetic state that is 20 meV an atom lower, which isn't used.", "method": "Plane-wave PAW DFT in our DFT code. rev-vdW-DF2 made the structures and vibrations, from starts that learned potentials proposed, and r²SCAN+rVV10, optB88-vdW and RPBE are single points on those structures. optB88-vdW is close kin to rev-vdW-DF2, so their agreement shows little. RPBE has no dispersion, so it binds large fragments too weakly, to the slab and to each other. A star marks what is adsorbed. Energies are electronic, with no zero-point energy unless they say so. PET-MAD ran with D3 dispersion. The slab is Co48Si48, with its lowest 48 atoms held, in a cell of 1.17 nm² by 25 Å, with a dipole correction. Its k-mesh is 2×2 shifted for structures and 3×3 for energies, which are extrapolated from a Gaussian smearing of 0.2 eV. Each energy had a search for lower electronic states. rev-vdW-DF2's also tested for a magnet, and the other methods have spin only where it found one. In a bond or a structure the slab's atoms are marked (s) and the layer's (l), and z is from the slab's highest atom under the layer alone. Atoms count as bonded within 1.22 times the sum of their covalent radii plus 0.1 Å, and hollows of different stacking aren't told apart. Wavenumbers are with the slab held still, so by the reduced mass the stretch of a bond to one of its atoms is too low, by up to about half where that atom is much the lighter. The layer is held still too, so the stretch of a heavy atom's bond to one of its light atoms can be several times too low. The layer serves as the surface. Its atoms stay near their places in the lowest arrangement found in which all touch the slab, and none of the slab's moves by over about 1.8 Å. Each energy is taken against that layer alone. Whatever the equation names is added to the whole layer. Whether such a layer would form, or last at a process's temperature, isn't tested here.", "the_layer_alone_in_rev-vdW-DF2": {"copies_by_their_bonds": {"Si to 1 Co and 1 Si": 6, "Si to 1 Co": 6, "Si to 1 Co and 2 Si": 3}, "contacts_of_bonding_length_between_copies": {"Si–Si": 21}}, "known_errors": ["Against 9 binding energies of H, O and small molecules on Ru, Rh and Ir, derived from measurements, the mean absolute error was 0.33 eV (29% of the mean size) in rev-vdW-DF2, 0.49 (43%) in r²SCAN+rVV10, 0.33 (29%) in optB88-vdW and 0.29 (25%) in RPBE. In rev-vdW-DF2, all of them were too strong. RPBE's error is mostly that of NH₃ and two alkanes, which it binds too weakly or not at all. In rev-vdW-DF2, 7 differences between them of over 0.2 eV (0.61 on average) were 25% off, and 100% had the right sign. So rev-vdW-DF2 missed our pass mark (0.2 eV and 25%, with differences under 50% off and 85% right in sign). Trends between faces are barely tested. No measured case had a halogen, a precursor or a large ligand, or was on Mo or a compound.", "That check is of clean faces. Among spectators only two values were checked, water's binding among O on Ru and CO's barrier to burning among O on Rh (with 0.44 of a layer, against the measured 0.5), and the mean absolute error was 0.18 eV (20% of the mean size) in rev-vdW-DF2, 0.33 (37%) in r²SCAN+rVV10, 0.18 (21%) in optB88-vdW and 0.27 (30%) in RPBE. These are too few for a pass.", "A lower arrangement may exist. A fragment that is no step's reactant has seldom had such a start.", "Of 161 random states and tops on covered faces, a search twice as long from another seed found one lower by over 0.1 eV for 29 (18%), by 1.12 eV at most, and only a higher one for 25. It found one for 1 of the 2 that had none.", "In 14 random cases with no spin in the narrower cells, VASP's r²SCAN+rVV10 gave the saddles' heights over their two ends within 0.008 eV of this program's on average (1.0% of their mean size), and 0.04 eV at worst."], "search": "The learned potential PET-MAD relaxed 32 starts. Another learned potential relaxed the lowest again, with more starts. DFT relaxed 3 of the proposed structures.", "reaction": "0.5 H2(g) → H*", "its_energy_eV": {"covered": {"rev-vdW-DF2": -0.2, "r²SCAN+rVV10": -0.21, "optB88-vdW": -0.28, "RPBE": -0.11, "range": "0.17 eV, 85% of their mean size (0.08 eV without RPBE)", "signs": "agree"}, "clean": {"rev-vdW-DF2": -0.22, "r²SCAN+rVV10": -0.29, "optB88-vdW": -0.19, "RPBE": -0.12}}, "rise_from_the_clean_face_eV": {"rev-vdW-DF2": 0.02, "r²SCAN+rVV10": 0.08, "optB88-vdW": -0.09, "RPBE": 0.01, "range": "0.17 eV, of values near zero (0.17 eV without RPBE)", "signs": "differ"}, "in_rev-vdW-DF2": {"bonded": "H to 1 Si", "bonded_on_the_clean_face": "H to 1 Co and 1 Si", "bonds_to_the_slab_Å": {"H1–Si(l)": [1.51]}, "bader_charge_e": -0.64, "work_function_eV": {"the_layer_alone": 4.51, "with_it": 4.59}, "wavenumbers_cm-1": "513 603 2016", "structure_Å": "H1 0.00 0.00 3.47; Si(l) -0.57 -0.56 2.19"}, "notes_on_the_results": {"doubts": ["H* moves an atom of the slab or the layer by 0.96 Å, so it doesn't simply lie on the face as that was cut."]}, "run_times": ["a search for a fragment's layers with the learned potential PET-MAD (120 atoms): 4,148 s on 16 vCPUs (AMD EPYC).", "anneals by molecular dynamics, and relaxations with a learned potential, and not DFT (111 atoms): 168 s on one shared H100.", "relaxations with a learned potential, and not DFT, 2 runs (111 to 112 atoms): 1 to 6 s each on one shared H100.", "rev-vdW-DF2 relaxation of a slab in our DFT code, 7 runs (111 to 112 atoms): 69 to 314 s each on 16 vCPUs (AMD EPYC, Intel Xeon).", "rev-vdW-DF2 single point on a slab in our DFT code, with a search for lower electronic states, 4 runs (111 to 112 atoms): 29 to 859 s each on 16 vCPUs (AMD EPYC, Intel Xeon).", "a search for a fragment's poses with the learned potential PET-MAD (112 atoms): 126 s on 16 vCPUs (Intel Xeon).", "r²SCAN+rVV10 single point on a slab in our DFT code, with a search for lower electronic states, 2 runs (111 to 112 atoms): 332 to 379 s each on 16 vCPUs (Intel Xeon).", "optB88-vdW single point on a slab in our DFT code, with a search for lower electronic states, 2 runs (111 to 112 atoms): 54 to 195 s each on 16 vCPUs (AMD EPYC, Intel Xeon).", "RPBE single point on a slab in our DFT code, with a search for lower electronic states, 2 runs (111 to 112 atoms): 78 to 119 s each on 16 vCPUs (Intel Xeon).", "rev-vdW-DF2 force constants of an adsorbate by finite differences in our DFT code (112 atoms): 148 s on 16 vCPUs (Intel Xeon)."]}